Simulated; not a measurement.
{"formula": "Nb6MnRh", "space_group": "I4/mmm", "property": "orbital make-up of the electronic states", "method": {"name": "r²SCAN, with Löwdin's projections of the states", "program": "our DFT code", "known_error": "In our tests on 61 crystals, our DFT code and VASP agreed within 0.05 eV on a centre and 1 point on a share nine times in ten, but another choice of orbitals often changes a share by 10 to 60% of itself, and typically moves a centre by 0.1 eV, or by 0.3 for an early metal's d and 0.7 for a metal's p."}, "notes": ["Our DFT code projects the states on free atoms' orbitals, made orthogonal by Löwdin's method, and our own script averages over energy, so counts and shares are approximate.", "A shell's centre is the mean energy of the middle 80% of its filled states, over all its element's atoms, and its marks are the means around their 10% and 90% points. Its count includes its share of the bonds, so a formally empty shell has one too.", "Energies are from the Fermi level, and states are counted down to −12 eV, or −17 for Nb 4d. A shell may have gaps between its marks, so its centre is a mean and needn't be a level. Weight in a distant band can pull a mark far out, and the centre too.", "Densities of states are of both spins, and are converged to about 5%, except beside narrow peaks and in dips. Those at the Fermi level are averaged over about 0.1 eV, so beside a steep edge they take in its tail.", "The rest of the states lies in shells that aren't named, such as most elements' outer s, or in no orbital, as between the atoms. Most metals' empty p shells aren't projected on, so their neighbours' counts and shares take in part of that weight.", "The remaining notes are on the crystal's structure and ground state.", "r²SCAN can give a metal moments that are too large, or that the real one lacks, and can choose the wrong order."], "values": {"filled_shells": {"Nb 4d": {"electrons_per_atom": 4.2, "centre_eV": -2.09, "lower_mark_eV": -4.0, "upper_mark_eV": -0.5}, "Mn 3d": {"electrons_per_atom": 5.7, "centre_eV": -2.34, "lower_mark_eV": -3.7, "upper_mark_eV": -0.5}, "Rh 4d": {"electrons_per_atom": 8.2, "centre_eV": -3.4, "lower_mark_eV": -4.4, "upper_mark_eV": -1.5}}, "states_at_the_fermi_level_per_eV_per_atom": 0.62, "mean_states_per_eV_per_atom_in_ranges_from_the_fermi_level": {"−1.5 to 0 eV": 1.12, "−0.3 to 0 eV": 0.69, "0 to 0.3 eV": 0.74, "0 to 1.5 eV": 0.9}, "shares_at_the_fermi_level_percent": {"Nb 4d": 68, "Mn 3d": 12, "Rh 4d": 6, "the rest": 14}, "states_at_the_fermi_level_per_eV_per_atom_of_its_element": {"Nb 4d": 0.56, "Mn 3d": 0.61, "Rh 4d": 0.3}}, "structure": {"cell": {"a": 4.604, "c": 12.757}, "sites": [["Nb", "4e", 0, 0, 0.2461], ["Nb", "8g", 0, 0.5, 0.1238], ["Mn", "2a", 0, 0, 0], ["Rh", "2b", 0, 0, 0.5]], "relaxed_in": "r²SCAN", "starting_structure": "a calculated one from the Alexandria database"}, "ground_state": {"method": "r²SCAN", "program": "our DFT code", "energy_above_hull_meV_per_atom": 73, "magnetic_order": "antiferromagnetic"}, "notes_on_the_results": {"notes": ["Within 1.5 eV of the Fermi level the density of states, per eV and atom and averaged over about 0.1 eV, is highest (1.38) at −1.05 eV. Within 1.5 eV of the Fermi level it is lowest (0.62) at the Fermi level."]}, "run_times": {"this_property": ["Our DFT code, r²SCAN single point with density of states (16 atoms, 192 k-points, 1,176-point k-mesh for the density of states, spin-polarised): 41 s on 16 vCPUs (AMD EPYC)."]}}